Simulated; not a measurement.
{"formula": "Bi2CuSbO6", "space_group": "P2_1/c", "property": "dielectric response", "method": {"name": "r²SCAN perturbation theory, at 0 K", "program": "dft", "known_error": "In our tests of r²SCAN on salts of Pb or Bi, without spin–orbit coupling, no electronic permittivity under 10 was compared with a measurement."}, "notes": ["Our six compounds of Cu had electronic permittivities 15 to 38% too high.", "The indices and the reflectance, at normal incidence, hold well below the gap and above the vibrations, and the polarisability is by Clausius and Mossotti's relation. A single permittivity is a mean over directions, and the single index and the reflectance follow from the mean electronic permittivity. The principal indices are listed lowest first, and the birefringence is their spread.", "Tensors have x along a and y in the plane of a and b, and a Born tensor is that of the atom at its site's listed position, with a row for each direction of the field. An element's sites are numbered in the structure's order.", "The listed frequencies are harmonic, at Γ and transverse, with each degenerate set given once. Stability away from Γ wasn't calculated.", "The remaining notes are on the crystal's structure and ground state.", "r²SCAN binds monovalent Cu in oxides too weakly against divalent Cu and the metal, by about 0.1 eV for each Cu atom in our test against measurement. So it makes Cu₂O unstable against CuO and Cu, though the real one is stable.", "r²SCAN puts Cu's and Ag's filled d levels too high, so such a compound's gap is typically 0.8 to 1.5 eV too narrow, and can close.", "With spin–orbit coupling a gap in r²SCAN is usually too narrow, so it needn't be nearer the real one than the gap without."], "caution": "Some of these results are doubtful; see the notes after them.", "structure": {"cell": {"a": 5.828, "b": 6.482, "c": 9.003, "beta": 126.53}, "sites": [["Bi", "4e", 0.257, 0.0576, 0.756], ["Cu", "2a", 0, 0, 0], ["Sb", "2d", 0.5, 0, 0.5], ["O", "4e", 0.1549, 0.1194, 0.4582], ["O", "4e", 0.3316, 0.7179, 0.4405], ["O", "4e", 0.362, 0.0478, 0.2347]], "relaxed_in": "r²SCAN", "starting_structure": "a calculated one from the Alexandria database"}, "values": {"static_permittivity": null, "electronic_permittivity": 6.13, "ionic_permittivity": null, "refractive_index": 2.48, "principal_refractive_indices": [2.422, 2.444, 2.558], "birefringence": 0.136, "reflectance_below_the_gap": 0.18, "electronic_polarisability_Å3_per_formula_unit": 20.6, "static_permittivity_tensor": null, "electronic_permittivity_tensor": [[6.46, 0, -0.2], [0, 5.87, 0], [-0.2, 0, 6.05]], "born_charges_e": [{"site": "Bi", "mean": 4.83, "tensor": [[4.68, 0.55, 0.14], [0.23, 4.35, -0.2], [-0.01, -0.07, 5.47]]}, {"site": "Cu", "mean": 0.95, "tensor": [[0.94, -0.18, 0.6], [0.09, 1.03, 0.12], [0.41, 0.08, 0.88]]}, {"site": "Sb", "mean": 4.82, "tensor": [[5.02, -0.31, -0.74], [0.99, 5.29, -0.11], [-0.16, -0.13, 4.15]]}, {"site": "O1", "mean": -2.69, "tensor": [[-2.99, -0.28, -0.16], [-0.4, -1.91, -0.07], [-0.11, -0.28, -3.16]]}, {"site": "O2", "mean": -2.68, "tensor": [[-1.84, 0.19, -0.31], [-0.01, -3.51, -0.4], [-0.35, -0.43, -2.7]]}, {"site": "O3", "mean": -2.35, "tensor": [[-2.83, 0.78, 0.4], [0.63, -2.1, 0.04], [0.35, 0.07, -2.13]]}], "infrared_active_frequencies_cm-1": [22, 36, 41, 73, 74, 86, 97, 102, 125, 149, 160, 162, 170, 201, 216, 237, 260, 285, 292, 306, 316, 321, 324, 402, 416, 440, 453, 552, 559, 568, 574, 595, 595], "permittivity_that_each_adds": null, "other_optical_frequencies_cm-1": [75, 75, 99, 100, 118, 148, 180, 214, 220, 240, 291, 301, 311, 351, 392, 396, 404, 429, 488, 521, 553, 562, 637, 639], "highest_polar_longitudinal_frequency_cm-1": 645}, "ground_state": {"method": "r²SCAN", "program": "dft", "energy_above_hull_meV_per_atom": 99, "magnetic_order": "none"}, "notes_on_the_results": {"notes": ["The static permittivity is too unsure to count as a result. It rests on a polar vibration so soft, at 22 cm⁻¹, that a small error in the forces would change it by more than a fifth. As calculated, the static permittivity would be 29.8 along b, and from 25.9 to 196 in the plane of a and c, with a mean of 83.8. The polar vibrations' mean frequency, weighted by what each adds and taken over inverse squares, is only roughly 28 cm⁻¹.", "The lowest optical vibration's kinetic energy is 46% Cu, 30% Bi, 12% Sb and 11% O, and the highest one's 99% O.", "The structure's symmetry forbids piezoelectricity."]}, "run_times": {"this_property": ["r²SCAN DFPT Γ-point phonons, permittivity and Born charges with their ground state (20 atoms, 54 k-points, further k-points of its own for the field's response): 2.1 min on 16 vCPUs (Intel Xeon).", "r²SCAN DFPT Γ-point phonons with their ground state (20 atoms, 224 k-points): 2.3 min on 16 vCPUs (AMD EPYC).", "Together these used 70 vCPU-minutes."]}}